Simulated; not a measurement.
{"formula": "SbOCl", "space_group": "P2_1/c", "property": "orbital make-up of the electronic states", "method": {"name": "r²SCAN, with Löwdin's projections of the states", "program": "our DFT code", "known_error": "In our tests on 61 crystals, our DFT code and VASP agreed within 0.05 eV on a centre and 1 point on a share nine times in ten, but another choice of orbitals often changes a share by 10 to 60% of itself, and typically moves a centre by 0.1 eV, or by 0.3 for an early metal's d and 0.7 for a metal's p."}, "notes": ["Our DFT code projects the states on free atoms' orbitals, made orthogonal by Löwdin's method, and our own script averages over energy, so counts and shares are approximate.", "A shell's centre is the mean energy of the middle 80% of its filled states, over all its element's atoms, and its marks are the means around their 10% and 90% points. Its count includes its share of the bonds, so a formally empty shell has one too.", "What a shell has below the lowest energy that is counted, as in the 2s bands of N, O and F, is left out, so its count can be short.", "Energies are from the valence-band top, and states are counted down to −12 eV, or −17 for Sb 5s. A shell may have gaps between its marks, so its centre is a mean and needn't be a level. Weight in a distant band can pull a mark far out, and the centre too.", "The shares of the highest filled and the lowest empty state are means over any states that are degenerate with them. Those within 0.3 eV can differ, since a flatter band nearby can outweigh that state.", "The rest of the states lies in shells that aren't named, such as most elements' outer s, or in no orbital, as between the atoms.", "These states are calculated without spin–orbit coupling, which would split Sb 5p.", "The remaining notes are on the crystal's structure and ground state.", "The gap in r²SCAN is typically 20 to 30% too narrow, by our tests.", "With spin–orbit coupling a gap in r²SCAN is usually too narrow, so it needn't be nearer the real one than the gap without."], "caution": "The crystal's structure or ground state is in some doubt; see the notes after the results.", "structure": {"cell": {"a": 8.012, "b": 11.021, "c": 9.644, "beta": 103.63}, "sites": [["Sb", "4e", 0.0287, 0.1677, 0.2344], ["Sb", "4e", 0.2169, 0.5259, 0.0765], ["Sb", "4e", 0.4085, 0.7427, 0.4081], ["O", "4e", 0.0301, 0.067, 0.4077], ["O", "4e", 0.2159, 0.6607, 0.9441], ["O", "4e", 0.2229, 0.6593, 0.2588], ["Cl", "4e", 0.097, 0.1465, 0.867], ["Cl", "4e", 0.3806, 0.598, 0.5883], ["Cl", "4e", 0.395, 0.1089, 0.3496]], "relaxed_in": "r²SCAN", "starting_structure": "a calculated one from the Materials Project"}, "values": {"filled_shells": {"Sb 5s": {"electrons_per_atom": 1.6, "centre_eV": -6.19, "lower_mark_eV": -9.6, "upper_mark_eV": -0.5}, "Sb 5p": {"electrons_per_atom": 1.5, "centre_eV": -3.3, "lower_mark_eV": -5.4, "upper_mark_eV": -0.6}, "O 2p": {"electrons_per_atom": 5.0, "centre_eV": -3.28, "lower_mark_eV": -7.4, "upper_mark_eV": -1.1}, "Cl 3p": {"electrons_per_atom": 5.5, "centre_eV": -1.86, "lower_mark_eV": -4.0, "upper_mark_eV": -0.7}}, "shares_within_0.3_eV_of_the_valence_band_top_percent": {"Cl 3p": 44, "O 2p": 21, "Sb 5s": 19, "Sb 5p": 14, "the rest": 2}, "shares_within_0.3_eV_of_the_conduction_band_bottom_percent": {"Sb 5p": 71, "Cl 3p": 9, "O 2p": 5, "Sb 5s": 1, "the rest": 15}, "shares_of_the_highest_filled_state_percent": {"Cl 3p": 51, "Sb 5s": 18, "O 2p": 16, "Sb 5p": 13, "the rest": 2}, "shares_of_the_lowest_empty_state_percent": {"Sb 5p": 75, "Cl 3p": 4, "O 2p": 4, "the rest": 17}}, "ground_state": {"method": "r²SCAN", "program": "our DFT code", "energy_above_hull_meV_per_atom": 0, "magnetic_order": "none"}, "notes_on_the_results": {"notes": ["The remaining notes are on the crystal's structure and ground state.", "The ground state's band edges weren't searched for again with spin–orbit coupling, so its gap with that may be too wide."]}, "run_times": {"this_property": ["Our DFT code, r²SCAN single point with density of states (36 atoms, 36 k-points, 210-point k-mesh for the density of states): 1.7 min on 16 vCPUs (AMD EPYC)."]}}